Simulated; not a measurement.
{"formula": "Ni2HfTe3", "space_group": "P2_1/m", "property": "Bader charges", "method": {"name": "r²SCAN+rVV10, with Bader's analysis of the density", "program": "our DFT code", "known_error": "In our tests on over 100 crystals, our DFT code's and VASP's mean charges of an element differed by 0.01 e in the median, and by about 0.3 e at most, in perchlorates, where our DFT code's match a calculation with all the electrons."}, "notes": ["Sites are numbered by element in the order of the structure's list, and are given only where an element's atoms differ by 0.05 e or more.", "A Bader charge is not an oxidation state: in a salt it's usually smaller, and in an alloy it also counts how the atoms share the space.", "Our own script averages the atoms' charges, and gives any maximum of the density on a bond between two like atoms of a non-metal or metalloid to those atoms.", "Electrons between the atoms, as in an electride, count as an atom's unless the density has a maximum there.", "The values leave out spin–orbit coupling."], "caution": "The crystal's structure or ground state is in some doubt; see the notes after the results.", "structure": {"cell": {"a": 7.467, "b": 3.868, "c": 10.269, "beta": 105.91}, "sites": [["Ni", "2e", 0.0408, 0.25, 0.431], ["Ni", "2e", 0.5905, 0.25, 0.0886], ["Hf", "2e", 0.202, 0.25, 0.6984], ["Te", "2e", 0.582, 0.25, 0.8421], ["Te", "2e", 0.732, 0.25, 0.5067], ["Te", "2e", 0.9528, 0.25, 0.1651]], "relaxed_in": "r²SCAN+rVV10", "starting_structure": "a calculated one, made by putting other elements into a structure from the Materials Project or the Crystallography Open Database and relaxing it with the learned potential PET-OMat"}, "values": {"mean_charges_e": {"Ni": -0.16, "Hf": 1.7, "Te": -0.46}, "charges_of_unlike_sites_e": {"Ni1": -0.3, "Ni2": -0.02, "Te1": -0.37, "Te2": -0.43, "Te3": -0.58}, "mean_basin_volumes_Å3": {"Ni": 13.6, "Hf": 14.0, "Te": 33.8}}, "ground_state": {"method": "r²SCAN+rVV10", "program": "our DFT code", "energy_above_hull_meV_per_atom": 60, "magnetic_order": "ferromagnetic", "kind_of_order_is_decided_in_this_method": false}, "notes_on_the_results": {"notes": ["The remaining notes are on the crystal's structure and ground state.", "The magnetic order is undecided, since the lowest states are too close to rank with confidence. DFT often gives a metal weak moments that the real one lacks, so this one's may not be real."]}, "run_times": {"this_property": ["Our DFT code, r²SCAN+rVV10 single point with Bader charges (12 atoms, 336 k-points, spin-polarised): 2.0 min on 16 vCPUs (AMD EPYC)."]}}